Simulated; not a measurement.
{"formula": "Co2AsP", "space_group": "Pmn2_1", "property": "magnetic moments under pressure", "method": {"name": "r²SCAN, from cells of slightly less and more volume with the shape and atoms relaxed, at 0 K", "program": "dft", "known_error": "In our tests of r²SCAN on three strongly magnetic metals, the net moment's fall with pressure was within 12% of the measured one in two of them, but three times too small in YFe₂, and in 29 crystals whose d ln m/d ln V was 1 or more, another meta-GGA found no magnetic order in half, and typically differed by a factor of two in the rest."}, "notes": ["The remaining notes are on the crystal's structure and ground state.", "r²SCAN puts the magnetic metals Cr, Fe and Co too low in energy beside many of their compounds, so one that has been made can seem unstable, most of all where that element is among its competing phases."], "caution": "The crystal's structure or ground state is in some doubt; see the notes after the results.", "values": {"log_moment_slope_with_log_volume": 1.97, "hydrostatic_bulk_modulus_GPa": 178}, "structure": {"cell": {"a": 3.345, "b": 5.152, "c": 5.684}, "sites": [["Co", "2a", 0, 0.2386, 0], ["Co", "2a", 0, 0.7635, 0.0959], ["As", "2a", 0, 0.5524, 0.7151], ["P", "2a", 0, 0.0501, 0.3827]], "relaxed_in": "r²SCAN", "starting_structure": "a calculated one from the Open Quantum Materials Database"}, "ground_state": {"method": "r²SCAN", "program": "dft", "energy_above_hull_meV_per_atom": 76, "magnetic_order": "ferromagnetic"}, "notes_on_the_results": {"notes": ["With 2% less and more volume (steps of 0.02 in ln V), and the shape and atoms relaxed, in the same magnetic order, the pressure changes by +3.75 and −3.39 GPa, which is a bulk modulus of 178 GPa. Each 1% of volume changes a by 0.32%, b by 0.28% and c by 0.40%.", "The integral of the spin density's size, which is 0.19 μB per atom, changes by −3.82% when squeezed and by +4.05% when stretched, so d ln m/d ln V is 1.97. The net moment changes by −0.020 and +0.021 μB per formula unit.", "The remaining notes are on the crystal's structure and ground state.", "DFT often gives a metal weak moments that the real one lacks, so this one's may not be real."]}, "run_times": {"this_property": ["r²SCAN relaxation in a fixed cell, 6 runs (8 atoms, 924 k-points, spin-polarised): from 40 s (2 steps) to 73 s (5 steps) on 16 vCPUs (Intel Xeon), summing to 5.6 min."]}}